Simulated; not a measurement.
{"formula": "Zr3Co6Ge2", "space_group": "Im-3m", "property": "Bader charges", "method": {"name": "r²SCAN, with Bader's analysis of the density", "program": "our DFT code", "known_error": "In our tests on over 100 crystals, our DFT code's and VASP's mean charges of an element differed by 0.01 e in the median, and by about 0.3 e at most, in perchlorates, where our DFT code's match a calculation with all the electrons."}, "notes": ["A Bader charge is not an oxidation state: in a salt it's usually smaller, and in an alloy it also counts how the atoms share the space.", "Our own script averages the atoms' charges, and gives any maximum of the density on a bond between two like atoms of a non-metal or metalloid to those atoms.", "Electrons between the atoms, as in an electride, count as an atom's unless the density has a maximum there.", "The remaining notes are on the crystal's structure and ground state.", "r²SCAN puts the magnetic metals Cr, Fe and Co too low in energy beside many of their compounds, so one that has been made can seem unstable, most of all where that element is among its competing phases.", "r²SCAN can give a metal moments that are too large, or that the real one lacks, and can choose the wrong order."], "values": {"mean_charges_e": {"Zr": 1.31, "Co": -0.39, "Ge": -0.79}, "mean_basin_volumes_Å3": {"Zr": 15.9, "Co": 12.6, "Ge": 17.6}}, "structure": {"cell": {"a": 8.595}, "sites": [["Zr", "12e", 0.284, 0, 0], ["Co", "24h", 0, 0.3418, 0.3418], ["Ge", "8c", 0.25, 0.25, 0.25]], "relaxed_in": "r²SCAN", "starting_structure": "a calculated one from the Alexandria database"}, "ground_state": {"method": "r²SCAN", "program": "our DFT code", "energy_above_hull_meV_per_atom": 74, "magnetic_order": "ferromagnetic"}, "run_times": {"this_property": ["Our DFT code, r²SCAN single point with Bader charges (22 atoms, 256 k-points, spin-polarised): 83 s on 16 vCPUs (Intel Xeon)."]}}